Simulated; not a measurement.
{"formula": "Pb3O2(SeO3)", "space_group": "Cmc2_1", "property": "relaxed structure and formation energy", "method": {"name": "r²SCAN+rVV10", "program": "dft", "known_error": "On layered crystals in our tests, it missed measured formation enthalpies by 0.08 eV per atom and volumes by 1.9% on average. Its competing phases and elements may have used any of our builds. Put on one zero, their energies agreed within 0.13 meV per atom in nine of ten, but about one magnetic run in fifty ended in another state."}, "notes": ["A learned potential took the relaxation's first steps, and DFT finished it. No distortion of lower symmetry was looked for, except any that an order of spins or orbitals brings, so the crystal may be unstable against one.", "The values with spin–orbit coupling rest on a further run, with no atom moved. All the others leave it out. In our tests on four compounds of Pb, formation energies lay 0.12 eV per atom below measured enthalpies on average without the coupling, and 0.03 below with it.", "The hull is built from a list of measured and predicted phases of these elements, in the same method. Most of those were relaxed by a learned potential and then loosely by DFT, which in a few left the potential's cell as it was.", "Without spin–orbit coupling, which lowers free atoms of Tl, Pb, Bi and Po, the cohesive energy is too high.", "A label such as Pb1 counts that element's sites, in the structure's order.", "The formation energy is relative to fcc Pb, trigonal Se and O₂ molecules.", "Our list of phases has no other structure of this formula, so none was compared.", "The gap in r²SCAN+rVV10 is typically 20 to 30% too narrow, by our tests.", "With spin–orbit coupling a gap in r²SCAN+rVV10 is usually too narrow, so it needn't be nearer the real one than the gap without."], "values": {"formation_energy_eV_per_atom": -1.231, "energy_above_hull_meV_per_atom": 0, "cohesive_energy_eV_per_atom": 4.15, "band_gap_eV": 3.0, "gap_is_direct": true, "least_direct_gap_eV": 3.0, "density_g_per_cm3": 8.08, "volume_Å3_per_atom": 17.81, "magnetic_order": "none", "formation_energy_with_spin_orbit_eV_per_atom": -1.144, "band_gap_with_spin_orbit_eV": 2.78, "least_direct_gap_with_spin_orbit_eV": 2.78, "dimensions_of_bonding": 2, "is_polar": true, "nearest_neighbours_Å": {"Se–O": 1.7, "Pb–O": 2.19}, "neighbours": {"Pb1": "5 O (2 at 2.31, 2 at 2.43 and 1 at 2.88 Å) [1 more O at 3.24 Å]", "Pb2": "5 O (3 at 2.19 to 2.41 and 2 at 2.72 to 2.84 Å)", "Se": "3 O (1 at 1.70 and 2 at 1.71 Å) [SeO₃ trigonal pyramid]", "O1": "1 Se at 1.70 Å and 3 Pb (2 at 2.84 and 1 at 2.88 Å)", "O2": "1 Se at 1.71 Å and 2 Pb at 2.41 and 2.72 Å", "O3": "4 Pb at 2.19 to 2.43 Å"}, "shortest_distances_of_other_pairs_Å": {"Pb–Pb": 3.59}, "lowest_mixture_of_other_formulas": [{"formula": "PbSeO3", "space_group": "P2_1/m", "share_of_atoms": 0.556, "formation_energy_eV_per_atom": -1.163, "structure_is_from": "the Materials Project"}, {"formula": "PbO", "space_group": "P4/nmm", "share_of_atoms": 0.444, "formation_energy_eV_per_atom": -1.271, "structure_is_from": "the Materials Project"}], "energy_above_that_mixture_meV_per_atom": -19}, "measured": ["Measured at an unlisted temperature: a = 10.521 Å, b = 10.715 Å and c = 5.745 Å (Kim et al., Chemistry of Materials, 2009; COD 4001077). The relaxed volume is 1.0% smaller. In the measured cell, the relaxed fractional coordinates put every atom within 0.05 Å of its measured place.", "Measured: density 7.952 g/cm³ (plumboselite, orthorhombic, calculated from X-ray cell).", "Measured: volume 18.11 Å³/atom (diffraction).", "Measured: volume 17.99 Å³/atom (296 K, diffraction)."], "structure": {"cell": {"a": 10.523, "b": 10.64, "c": 5.728}, "sites": [["Pb", "4a", 0, 0.1182, 0], ["Pb", "8b", 0.2469, 0.1146, 0.4993], ["Se", "4a", 0, 0.3721, 0.5542], ["O", "4a", 0, 0.2198, 0.4664], ["O", "8b", 0.1284, 0.4308, 0.4063], ["O", "8b", 0.134, 0.0026, 0.2364]], "relaxed_in": "r²SCAN+rVV10", "before_relaxation": {"source": "a measured one from the Crystallography Open Database", "space_group": "Cmc2_1", "cell": {"a": 10.521, "b": 10.715, "c": 5.745}, "sites": [["Pb", "4a", 0, 0.1178, 0], ["Pb", "8b", 0.2476, 0.1121, 0.4948], ["Se", "4a", 0, 0.3701, 0.5471], ["O", "4a", 0, 0.2212, 0.4551], ["O", "8b", 0.1284, 0.4292, 0.4044], ["O", "8b", 0.1345, 0.0043, 0.2311]]}}, "notes_on_the_results": {"notes": ["Through its 5 O, Pb1 shares edges with 6 Pb, and corners with 2 Pb (Pb–O–Pb 113°) and 1 Se. Through its 5 O, Pb2 shares edges with 4 Pb, and corners with 2 Pb (Pb–O–Pb 113 to 133°) and 3 Se. Through its 3 O, Se shares corners with 7 Pb.", "The strongest bonds, judged by their lengths, form layers, and the shortest contact between those is Pb–O at 2.84 Å.", "The relaxed crystal is itself among the listed phases, one from the Materials Project, and the Materials Project or the COD lists a sample in its space group.", "No moments survive from a start with parallel spins.", "The band gap is direct, at Γ. The conduction bands are as low at a point near k = (0, 0, 0.3), to within 0.01 eV. Here k is in the reciprocal axes of the conventional cell."]}, "run_times": {"relaxation_and_ground_state": ["r²SCAN+rVV10 single point, 2 runs (18 atoms): 13 s (24 k-points) and 34 s (36 k-points, spin-polarised) on 4 vCPUs (AMD EPYC).", "r²SCAN+rVV10 relaxation, 2 runs (18 atoms): 14 s (128 k-points, 2 steps) and 19 s (36 k-points, 9 steps) on 16 vCPUs (AMD EPYC).", "r²SCAN+rVV10 single point with band energies (18 atoms, 36 k-points, bands at 53 k-points): 12 s on 16 vCPUs (AMD EPYC).", "r²SCAN+rVV10 single point with band energies, 2 runs (18 atoms, 36 k-points): 18 s (bands at 11 k-points) and 27 s (bands at 15 k-points) on 4 vCPUs (AMD EPYC).", "r²SCAN+rVV10+SOC single point with band energies, 2 runs (18 atoms, 24 k-points): 21 s (with a search for the band edges over many further k-points) and 24 s (bands at 11 k-points) on 16 vCPUs (AMD EPYC).", "Together these used 30 vCPU-minutes."]}}